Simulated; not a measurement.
{"formula": "Ho3Mn3Ga2Si", "space_group": "P-62m", "property": "altermagnetism and spin splitting", "method": {"name": "r²SCAN", "program": "our DFT code", "known_error": "Its classing of a given order agreed with a second analysis for all 137 antiferromagnets in our tests, so it is as sure as the calculated order and structure."}, "notes": ["These values belong to the calculated collinear order, which may well not be the real one, and another order would have others.", "The class leaves out the moments of the 4f electrons that are held in the core, and so holds only while those have no order of their own.", "The remaining notes are on the crystal's structure and ground state.", "A real form can lie above another if it is made at high pressure or temperature. DFT can also misrank two forms, as r²SCAN puts rutile above anatase, and hcp Co above bcc.", "Ho is calculated as trivalent, with its 4f electrons held in the core, so their moment and levels are left out. Its PAW file is pslibrary's, regenerated with an added f projector that was set by agreement with VASP.", "r²SCAN can give a metal moments that are too large, or that the real one lacks, and can choose the wrong order.", "r²SCAN's large moments on Mn made several metals' volumes over 5% too large in our tests."], "caution": "The crystal's structure or ground state is in some doubt; see the notes after the results.", "values": {"is_altermagnet_without_4f_moments": false, "largest_spin_moment_within_a_sphere_without_4f_moments_μB": 3.85}, "structure": {"cell": {"a": 7.047, "c": 4.115}, "sites": [["Ho", "3f", 0.4166, 0, 0], ["Mn", "3g", 0.7693, 0, 0.5], ["Ga", "2d", "1/3", "2/3", 0.5], ["Si", "1a", 0, 0, 0]], "relaxed_in": "r²SCAN", "starting_structure": "a calculated one from the Materials Project"}, "ground_state": {"method": "r²SCAN", "program": "our DFT code", "energy_above_hull_meV_per_atom": 26, "magnetic_order_without_4f_moments": "antiferromagnetic"}, "notes_on_the_results": {"notes": ["In the calculated order, spins are opposed in 2/3 of the Mn–Mn pairs at 2.82 Å. The real crystal's pattern can be another.", "It isn't an altermagnet, since a translation takes one spin's atoms to the other's, which makes the two spins' bands the same at every k-point. None of the orders that were searched is one.", "The remaining notes are on the crystal's structure and ground state.", "The crystal lies 26 meV per atom above another structure of this formula, one from the Materials Project in space group P-6.", "A non-collinear magnetic order, of which none was calculated, is likely to be lower.", "In its magnetic order, a distortion strains the crystal by up to 0.6% and shifts atoms by up to 0.03 Å, which is averaged out in the structure that is given."]}}